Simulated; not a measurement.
{"formula": "K3AlF6", "space_group": "Fm-3m", "property": "relaxed structure and formation energy", "method": {"name": "r²SCAN", "program": "dft", "known_error": "On oxides and halides in our tests, it missed measured formation enthalpies by 0.07 eV per atom and volumes by 1% on average. Its competing phases and elements may have used one too. Put on one zero, their energies agreed within 0.13 meV per atom in nine of ten, but about one magnetic run in fifty ended in another state."}, "notes": ["A learned potential took the relaxation's first steps, and DFT finished it. No distortion of lower symmetry was looked for, except any that an order of spins or orbitals brings, so the crystal may be unstable against one.", "The hull is built from a list of measured and predicted phases of these elements, in the same method. Most of those were relaxed by a learned potential and then loosely by DFT, which in a few left the potential's cell as it was.", "A label such as K1 counts that element's sites, in the structure's order.", "The formation energy is relative to bcc K, fcc Al and F₂ molecules.", "A real form can lie above another if it is made at high pressure or temperature. DFT can also misrank two forms, as r²SCAN puts rutile above anatase, and hcp Co above bcc.", "The gap of a halide in r²SCAN is typically 25 to 35% too narrow, by our tests."], "structure": {"cell": {"a": 8.546}, "sites": [["K", "4a", 0, 0, 0], ["K", "8c", 0.25, 0.25, 0.25], ["Al", "4b", 0.5, 0.5, 0.5], ["F", "24e", 0.2885, 0, 0]], "relaxed_in": "r²SCAN", "before_relaxation": {"source": "a calculated one from the Materials Project", "space_group": "Fm-3m", "cell": {"a": 8.528}, "sites": [["K", "4a", 0, 0, 0], ["K", "8c", 0.25, 0.25, 0.25], ["Al", "4b", 0.5, 0.5, 0.5], ["F", "24e", 0.2882, 0, 0]]}}, "values": {"formation_energy_eV_per_atom": -3.42, "energy_above_hull_meV_per_atom": 18, "cohesive_energy_eV_per_atom": 4.56, "band_gap_eV": 7.42, "gap_is_direct": true, "least_direct_gap_eV": 7.42, "density_g_per_cm3": 2.75, "volume_Å3_per_atom": 15.6, "magnetic_order": "none", "dimensions_of_bonding": 3, "is_polar": false, "nearest_neighbours_Å": {"Al–F": 1.81, "K–F": 2.47}, "neighbours": {"K1": "6 F at 2.47 Å [KF₆ octahedron]", "K2": "12 F at 3.04 Å [distorted KF₁₂ cuboctahedron]", "Al": "6 F at 1.81 Å [AlF₆ octahedron]", "F": "1 Al at 1.81 Å and 5 K (1 at 2.47 and 4 at 3.04 Å)"}, "shortest_distances_of_other_pairs_Å": {"K–K": 3.7, "K–Al": 3.7}, "lowest_mixture_of_other_formulas": [{"formula": "K2AlF5", "space_group": "Pnma", "share_of_atoms": 0.8, "formation_energy_eV_per_atom": -3.531, "structure_is_by_analogy": true}, {"formula": "KF", "space_group": "Fm-3m", "share_of_atoms": 0.2, "formation_energy_eV_per_atom": -2.929, "structure_is_from": "the Materials Project"}], "energy_above_that_mixture_meV_per_atom": -10}, "measured": ["The measured melting point is 1273 K (quoted by Redkin et al., Chimica Techno Acta, 2019).", "Measured on K3AlF6 (tetragonal, I41/a): formation enthalpy -3326.3 kJ/mol (298 K).", "Measured on K3AlF6 (I41/a): formation enthalpy -3330 kJ/mol, or -3.45 eV/atom (298 K, thermochemical tables).", "Measured on K3AlF6 (I41/a): formation enthalpy -3358.1 kJ/mol, or -3.4804 eV/atom."], "notes_on_the_results": {"notes": ["The crystal lies 18 meV per atom above another structure of this formula, one from the Materials Project in space group I4/m. That structure has a formation energy of −3.439 eV per atom and 15.1 Å³ per atom, and is listed with 50 atoms in its primitive cell. On its own mesh of k-points, that structure's gap is 7.6 eV in r²SCAN. The Materials Project or the COD lists a sample in that space group.", "The relaxed crystal is itself among the listed phases, one from the Materials Project, and the Materials Project or the COD lists a sample in its space group.", "No moments survive from a start with parallel spins.", "The band gap is direct, at Γ."]}, "run_times": {"relaxation_and_ground_state": ["r²SCAN single point, 2 runs (10 atoms): 5 s (6×6×6 k-mesh) and 7 s (4×4×4 k-mesh, spin-polarised) on 4 vCPUs.", "r²SCAN relaxation (10 atoms, 4×4×4 k-mesh, 5 steps): 5 s on 4 vCPUs (AMD EPYC).", "r²SCAN single point with band energies, 2 runs (10 atoms, 4×4×4 k-mesh): 4 s (bands at 32 k-points) and 4 s (bands at 2 k-points) on 4 vCPUs.", "Together these used 1.7 vCPU-minutes."]}}